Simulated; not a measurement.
{"formula": "Th5Fe19P12", "space_group": "C2/m", "property": "relaxed structure and formation energy", "method": {"name": "r²SCAN", "program": "our DFT code", "known_error": "On magnetic metals in our tests, it missed measured formation enthalpies by 0.08 eV per atom and volumes by 2% on average. Its competing phases and elements may have used any of our builds. Put on one zero, their energies agreed within 0.13 meV per atom in nine of ten, but about one magnetic run in fifty ended in another state."}, "notes": ["A learned potential took the relaxation's first steps, and DFT finished it. No distortion of lower symmetry was looked for, except any that an order of spins or orbitals brings, so the crystal may be unstable against one.", "The values with spin–orbit coupling rest on a further run, with no atom moved and the spins started along c. All the others leave it out. In our tests on ThN and ThTe, the coupling raised the formation energy by 0.01 eV per atom in our DFT code, but by 0.06 and 0.03 in VASP.", "The hull is built from a list of measured and predicted phases of these elements, in the same method. Most of those were relaxed by a learned potential and then loosely by DFT, which in a few left the potential's cell as it was.", "In our tests the cohesive energies of 22 transition metals missed by 0.4 eV per atom on average, and a compound carries its elements' errors in proportion.", "In our tests the cohesive energies of Th to Cm missed by up to 1 eV per atom.", "The states at the Fermi level are averaged over about 0.1 eV.", "A label such as Th1 counts that element's sites, in the structure's order.", "Our list of phases has no other structure of this formula, so none was compared.", "r²SCAN puts the magnetic metals Cr, Fe and Co too low in energy beside many of their compounds, so one that has been made can seem unstable, most of all where that element is among its competing phases. In our tests, the formation energies of CoSb, Co₂P, Zr₂Co, HfCo₂, FeGe, FeSi and Cr₃Si lay about 0.1 to 0.2 eV per atom above measured ones, but those of Pt's alloys with Cr or Fe (CrPt₃, FePt, FePt₃ and Fe₃Pt) lay about as far below.", "Thorium has no stable isotope, so this crystal is radioactive.", "In square sheets of Fe in tetrahedra, r²SCAN gives moments that are too large, and often a gap. Real crystals with such sheets are mostly metals, with smaller moments or, as in FeSe and LiFeAs, no magnetic order.", "r²SCAN can give a metal moments that are too large, or that the real one lacks, and can choose the wrong order."], "structure": {"cell": {"a": 29.241, "b": 3.808, "c": 9.555, "beta": 103.63}, "sites": [["Th", "2a", 0, 0, 0], ["Th", "4i", 0.0796, 0, 0.6961], ["Th", "4i", 0.3201, 0, 0.7204], ["Fe", "2d", 0, 0.5, 0.5], ["Fe", "4i", 0.0258, 0, 0.3613], ["Fe", "4i", 0.1176, 0, 0.4064], ["Fe", "4i", 0.1578, 0, 0.9974], ["Fe", "4i", 0.2021, 0, 0.7671], ["Fe", "4i", 0.2585, 0, 0.4045], ["Fe", "4i", 0.2795, 0, 0.9941], ["Fe", "4i", 0.3429, 0, 0.4044], ["Fe", "4i", 0.4093, 0, 0.0178], ["Fe", "4i", 0.4326, 0, 0.7825], ["P", "4i", 0.1028, 0, 0.1463], ["P", "4i", 0.1991, 0, 0.5237], ["P", "4i", 0.2363, 0, 0.1617], ["P", "4i", 0.3489, 0, 0.1578], ["P", "4i", 0.4218, 0, 0.5395], ["P", "4i", 0.4848, 0, 0.2189]], "relaxed_in": "r²SCAN", "before_relaxation": {"source": "a calculated one from the Materials Project", "space_group": "C2/m", "cell": {"a": 28.841, "b": 3.762, "c": 9.222, "beta": 103}, "sites": [["Th", "2a", 0, 0, 0], ["Th", "4i", 0.0819, 0, 0.6914], ["Th", "4i", 0.3229, 0, 0.7249], ["Fe", "2d", 0, 0.5, 0.5], ["Fe", "4i", 0.0271, 0, 0.3568], ["Fe", "4i", 0.116, 0, 0.3901], ["Fe", "4i", 0.1572, 0, 0.9932], ["Fe", "4i", 0.2057, 0, 0.7799], ["Fe", "4i", 0.2584, 0, 0.3996], ["Fe", "4i", 0.2799, 0, 0.9943], ["Fe", "4i", 0.3466, 0, 0.4022], ["Fe", "4i", 0.4117, 0, 0.0443], ["Fe", "4i", 0.4338, 0, 0.7926], ["P", "4i", 0.1014, 0, 0.1271], ["P", "4i", 0.1951, 0, 0.5301], ["P", "4i", 0.2334, 0, 0.1475], ["P", "4i", 0.3467, 0, 0.155], ["P", "4i", 0.419, 0, 0.5503], ["P", "4i", 0.4869, 0, 0.2306]]}}, "values": {"formation_energy_eV_per_atom": -0.631, "energy_above_hull_meV_per_atom": 56, "cohesive_energy_eV_per_atom": 5.05, "band_gap_eV": 0.0, "states_at_fermi_level_per_eV_per_atom": 0.41, "unenhanced_sommerfeld_coefficient_mJ_per_K2_per_mol_of_atoms": 0.96, "density_g_per_cm3": 8.33, "volume_Å3_per_atom": 14.36, "magnetic_order": "antiferromagnetic", "kind_of_order_is_decided_in_this_method": true, "net_moment_μB_per_formula_unit": 0.0, "formation_energy_with_spin_orbit_eV_per_atom": -0.631, "band_gap_with_spin_orbit_eV": 0.0, "states_at_fermi_level_with_spin_orbit_per_eV_per_atom": 0.41, "dimensions_of_bonding": 3, "is_polar": false, "nearest_neighbours_Å": {"Fe–P": 2.25, "Th–P": 2.91}, "neighbours": {"Th1": "6 P (4 at 2.94 and 2 at 3.00 Å), 10 Fe (4 at 3.15, 4 at 3.30 and 2 at 3.36 Å) and 2 Th at 3.81 Å [ThP₆ octahedron, angles 81 to 99°]", "Th2": "6 P (4 at 2.93 and 2 at 2.94 Å), 11 Fe at 3.00 to 3.48 Å and 2 Th at 3.81 Å [ThP₆ trigonal prism]", "Th3": "6 P (2 at 2.91, 2 at 2.96 and 2 at 3.00 Å), 12 Fe at 3.01 to 3.58 Å and 2 Th at 3.81 Å [ThP₆ trigonal prism; 1 more P at 3.59 Å]", "Fe1": "4 P (2 at 2.41 and 2 at 2.62 Å), 4 Fe at 2.53 Å and 4 Th at 3.24 Å", "Fe2": "4 P (2 at 2.48 and 2 at 2.49 Å), 5 Fe (2 at 2.53, 1 at 2.62 and 2 at 2.79 Å) and 3 Th (1 at 3.00, 1 at 3.21 and 1 at 3.36 Å) [1 more Fe at 3.35 Å]", "Fe3": "4 P (2 at 2.34, 1 at 2.38 and 1 at 2.42 Å), 5 Fe (1 at 2.62, 2 at 2.69 and 2 at 2.79 Å) and 3 Th (2 at 3.08 and 1 at 3.22 Å) [FeP₄ tetrahedron, angles 104 to 114°]", "Fe4 and Fe8": "4 P at 2.36 to 2.46 Å, 5 Fe at 2.47 to 2.80 Å and 3 Th at 3.23 to 3.27 Å [FeP₄ tetrahedron, angles 102 to 116°]", "Fe5": "5 P (1 at 2.31, 2 at 2.60 and 2 at 2.62 Å) and 8 Fe at 2.65 to 2.92 Å", "Fe6": "4 P (1 at 2.26 and 3 at 2.29 Å), 5 Fe (1 at 2.47, 2 at 2.76 and 2 at 2.92 Å) and 3 Th (2 at 3.01 and 1 at 3.13 Å) [FeP₄ tetrahedron, angles 106 to 116°]", "Fe7": "4 P (1 at 2.25, 1 at 2.26 and 2 at 2.39 Å), 7 Fe at 2.59 to 2.92 Å and 1 Th at 3.12 Å [FeP₄ tetrahedron, angles 94 to 116°]", "Fe9": "4 P (2 at 2.44, 1 at 2.45 and 1 at 2.56 Å), 3 Fe (1 at 2.50 and 2 at 2.71 Å) and 5 Th (2 at 3.28, 2 at 3.30 and 1 at 3.38 Å) [FeP₄ tetrahedron, angles 101 to 117°]", "Fe10": "4 P (1 at 2.27, 2 at 2.34 and 1 at 2.42 Å), 5 Fe (1 at 2.50 and 4 at 2.79 Å) and 3 Th (2 at 3.15 and 1 at 3.20 Å)", "P1": "6 Fe at 2.34 to 2.44 Å and 3 Th at 3.00 Å", "P2": "7 Fe at 2.29 to 2.45 Å and 2 Th at 2.96 Å", "P3 and P4": "7 Fe at 2.25 to 2.62 Å and 2 Th at 2.91 to 2.93 Å", "P5": "7 Fe at 2.27 to 2.49 Å and 2 Th at 2.94 Å", "P6": "5 Fe at 2.42 to 2.62 Å and 4 Th (2 at 2.93 and 2 at 2.94 Å)"}, "lowest_mixture_of_other_formulas": [{"formula": "Fe3P", "space_group": "I-4", "share_of_atoms": 0.704, "formation_energy_eV_per_atom": -0.264, "structure_is_from": "the Materials Project"}, {"formula": "ThP", "space_group": "Fm-3m", "share_of_atoms": 0.167, "formation_energy_eV_per_atom": -1.741, "structure_is_from": "the Materials Project"}, {"formula": "Th3P4", "space_group": "I-43d", "share_of_atoms": 0.13, "formation_energy_eV_per_atom": -1.63, "structure_is_from": "the Materials Project"}], "energy_above_that_mixture_meV_per_atom": 56}, "notes_on_the_results": {"notes": ["Through its 6 P, Th1 shares edges with 4 Th and 10 Fe, and corners with 8 Th (Th–P–Th 140 to 147°) and 12 Fe. Through its 6 P, Th2 shares faces with 2 Th, edges with 1 Th and 11 Fe, and corners with 2 Th (Th–P–Th 147°) and 16 Fe. Through its 6 P, Th3 shares faces with 2 Th, edges with 12 Fe, and corners with 2 Th (Th–P–Th 140°) and 16 Fe. Through its 4 to 5 P, each Fe shares edges with 1 to 5 Th and 3 to 10 Fe, and corners with 2 to 6 Th and 6 to 14 Fe (Fe–P–Fe 98 to 147°).", "The formation energy is relative to fcc Th, ferromagnetic bcc Fe and black P (measured enthalpies usually start from red P or else from white P, which lies higher).", "The relaxed crystal is itself among the listed phases, one from the Materials Project, and the Materials Project or the COD lists a sample in its space group."]}, "run_times": {"relaxation_and_ground_state": ["The learned potential PET-OMat, first guess at the structure, which DFT may not use (36 atoms): 12 s on 4 vCPUs (AMD EPYC).", "Our DFT code, r²SCAN single point (36 atoms, 36 k-points, spin-polarised): 14 min on 16 vCPUs (AMD EPYC).", "Our DFT code, r²SCAN single point (36 atoms, 120 k-points, spin-polarised, light settings): 12 min on 32 vCPUs (Intel Xeon).", "Our DFT code, r²SCAN relaxation, 9 runs (spin-polarised): from 96 s (36 atoms, 80 k-points, 9 steps) to 7.7 min (72 atoms, 40 k-points, 11 steps) on 16 vCPUs (AMD EPYC), summing to 32 min.", "Our DFT code, r²SCAN single point, 87 runs: from 21 s (36 atoms, 120 k-points, light settings) to 6.5 min (36 atoms, 120 k-points, spin-polarised, light settings) on 16 vCPUs (AMD EPYC), summing to 2.5 h.", "Our DFT code, r²SCAN single point, with its SCF unconverged (36 atoms, 120 k-points, spin-polarised, light settings): 7.9 min on 16 vCPUs (AMD EPYC).", "Our DFT code, r²SCAN single point with band energies (72 atoms, 160 k-points, bands at 88 k-points, spin-polarised): 7.4 min on 16 vCPUs (AMD EPYC).", "Our DFT code, r²SCAN single point with density of states (72 atoms, 40 k-points, 320-point k-mesh for the density of states, spin-polarised): 4.5 min on 16 vCPUs (AMD EPYC).", "Our DFT code, r²SCAN+SOC single point with density of states (72 atoms, 40 k-points, 320-point k-mesh for the density of states): 27 min on 16 vCPUs (AMD EPYC).", "Together these used 71 vCPU-hours."]}}